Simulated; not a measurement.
{"formula": "Ca2RhPdSn4", "space_group": "Amm2", "property": "electric field gradients and quadrupole couplings", "method": {"name": "r²SCAN", "program": "our DFT code", "known_error": "In our tests on 74 crystals, 83 quadrupole couplings of various elements lay typically 10% from the measured ones, and within 25% four times in five, though small ones can be far off."}, "notes": ["The gradients are for atoms at rest. Vzz is the tensor's principal value of largest size. A coupling is the size of eQVzz/h, for the isotope's tabulated quadrupole moment Q (Stone, IAEA, INDC(NDS)-0833, 2021). A site's number counts its element's sites in the structure's order.", "Spin–orbit coupling is left out, which can move the gradients at and beside Sn. In our tests it moved some heavy elements' by next to nothing, and Bi's in Bi₂Se₃ by over half.", "The gradient at Pd is what is left of large parts that cancel. In our repeats of gradients over 0.3 × 10²¹ V/m² that passed our other checks, our DFT code's and VASP's sizes differed by over a quarter at 3 of 36 sites of Pd and 12 of 55 of Pt."], "caution": "Some of these results are doubtful; see the notes after them.", "values": {"sites": {"Ca1": {"Vzz_1e21_V_per_m2": -2.42, "asymmetry": 0.76, "Vzz_axis": "along c (towards a neighbouring Rh)", "isotope": "43Ca", "quadrupole_coupling_size_MHz": 2.39, "highest_NQR_line_MHz": 0.481}, "Ca2": {"Vzz_1e21_V_per_m2": -1.54, "asymmetry": 1.0, "isotope": "43Ca", "quadrupole_coupling_size_MHz": 1.52, "highest_NQR_line_MHz": 0.291}, "Rh": {"Vzz_1e21_V_per_m2": -3.76, "asymmetry": 0.7}, "Pd": {"Vzz_1e21_V_per_m2": -2.36, "asymmetry": 0.63, "isotope": "105Pd", "quadrupole_coupling_size_MHz": 37.6, "highest_NQR_line_MHz": 10.6}, "Sn1": {"Vzz_1e21_V_per_m2": 15.9, "asymmetry": 0.48}, "Sn2": {"Vzz_1e21_V_per_m2": 11.4, "asymmetry": 0.25}}}, "structure": {"cell": {"a": 7.496, "b": 4.399, "c": 11.013}, "sites": [["Ca", "2a", 0, 0, 0], ["Ca", "2b", 0.5, 0, 0.1345], ["Rh", "2a", 0, 0, 0.2744], ["Pd", "2b", 0.5, 0, 0.859], ["Sn", "4c", 0.2005, 0, 0.7108], ["Sn", "4c", 0.2935, 0, 0.4224]], "relaxed_in": "r²SCAN", "starting_structure": "a calculated one from the Open Quantum Materials Database"}, "ground_state": {"method": "r²SCAN", "program": "our DFT code", "energy_above_hull_meV_per_atom": 1, "magnetic_order": "none"}, "notes_on_the_results": {"notes": ["At Rh, Pd, Sn1 and Sn2, a coarser mesh of k-points may change the gradient by up to a quarter, or by 0.04 × 10²¹ V/m² where it is small.", "Where the asymmetry is near 1, Vzz's sign and axis say little."]}, "run_times": {"this_property": ["Our DFT code, r²SCAN single point with electric field gradients, 2 runs (8 atoms): 16 s (960 k-points) and 34 s (2,240 k-points) on 16 vCPUs (AMD EPYC)."]}}